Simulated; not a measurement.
{"formula": "La2OS2", "space_group": "Ibam", "property": "orbital make-up of the electronic states", "method": {"name": "r²SCAN, with Löwdin's projections of the states", "program": "our DFT code", "known_error": "In our tests on 61 crystals, our DFT code and VASP agreed within 0.05 eV on a centre and 1 point on a share nine times in ten, but another choice of orbitals often changes a share by 10 to 60% of itself, and typically moves a centre by 0.1 eV, or by 0.3 for an early metal's d and 0.7 for a metal's p."}, "notes": ["Our DFT code projects the states on free atoms' orbitals, made orthogonal by Löwdin's method, and our own script averages over energy, so counts and shares are approximate.", "A shell's centre is the mean energy of the middle 80% of its filled states, over all its element's atoms, and its marks are the means around their 10% and 90% points. Its count includes its share of the bonds, so a formally empty shell has one too.", "What a shell has below the lowest energy that is counted, as in the 2s bands of N, O and F, is left out, so its count can be short.", "Energies are from the valence-band top, and states are counted down to −12 eV. A shell may have gaps between its marks, so its centre is a mean and needn't be a level. Weight in a distant band can pull a mark far out, and the centre too.", "The shares of the highest filled and the lowest empty state are means over any states that are degenerate with them. Those within 0.3 eV can differ, since a flatter band nearby can outweigh that state.", "The rest of the states lies in shells that aren't named, such as most elements' outer s, or in no orbital, as between the atoms. Most metals' empty p shells aren't projected on, so their neighbours' counts and shares take in part of that weight.", "The d shell of La is wide enough to take in part of the neighbours' states, so its weight in the filled states can be too high.", "The f shell of La is empty in the free atom, so its count is mixed in from other states, and its weight in the filled states depends much on the projection.", "r²SCAN puts the empty f levels of La too low, so their share of the lowest empty states can be too high.", "The remaining notes are on the crystal's structure and ground state.", "The gap in r²SCAN is typically 20 to 30% too narrow, by our tests."], "caution": "The crystal's structure or ground state is in some doubt; see the notes after the results.", "values": {"filled_shells": {"La 5d": {"electrons_per_atom": 1.5, "centre_eV": -2.65, "lower_mark_eV": -8.4, "upper_mark_eV": -0.9}, "La 4f": {"electrons_per_atom": 0.2, "centre_eV": -1.56, "lower_mark_eV": -3.6, "upper_mark_eV": -0.5}, "O 2p": {"electrons_per_atom": 4.7, "centre_eV": -2.64, "lower_mark_eV": -3.4, "upper_mark_eV": -0.9}, "S 3p": {"electrons_per_atom": 4.7, "centre_eV": -1.39, "lower_mark_eV": -2.7, "upper_mark_eV": -0.5}}, "shares_within_0.3_eV_of_the_valence_band_top_percent": {"S 3p": 74, "O 2p": 16, "La 5d": 4, "La 4f": 4, "the rest": 3}, "shares_within_0.3_eV_of_the_conduction_band_bottom_percent": {"La 5d": 92, "La 4f": 3, "S 3p": 2, "the rest": 3}, "shares_of_the_highest_filled_state_percent": {"S 3p": 81, "O 2p": 12, "La 4f": 4, "La 5d": 1, "the rest": 2}, "shares_of_the_lowest_empty_state_percent": {"La 5d": 95, "La 4f": 1, "the rest": 3}}, "structure": {"cell": {"a": 6.516, "b": 11.687, "c": 5.938}, "sites": [["La", "8j", 0.2111, 0.1077, 0], ["O", "4a", 0, 0, 0.25], ["S", "8j", 0.1636, 0.3551, 0]], "relaxed_in": "r²SCAN", "starting_structure": "a calculated one from the Alexandria database"}, "ground_state": {"method": "r²SCAN", "program": "our DFT code", "energy_above_hull_meV_per_atom": 26, "magnetic_order": "none"}, "notes_on_the_results": {"notes": ["The remaining notes are on the crystal's structure and ground state.", "The crystal lies 26 meV per atom above another structure of this formula, one from the Materials Project in space group P2_1/c."]}, "run_times": {"this_property": ["Our DFT code, r²SCAN single point with density of states (10 atoms, 5×5×5 k-mesh, 11×11×11 k-mesh for the density of states): 20 s on 16 vCPUs (AMD EPYC)."]}}